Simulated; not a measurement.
{"formula": "Na2In2SiS6", "space_group": "Cc", "property": "relaxed structure and ground state", "method": {"name": "PBEsol", "program": "VASP 6.6.1", "in_general": "The crystal is relaxed with density functional theory in VASP, a plane-wave PAW code, using PBEsol, a GGA functional, with spin. DFT starts from a learned potential's guess (PET-MAD or PET-OMat) where that lies near the starting structure, and from the starting structure too where the guess goes far. A few collinear magnetic orders are tried wherever a moment survives, and the relaxation keeps the starting symmetry unless such an order lowers it. All this is at 0 K, for perfectly ordered crystals, without zero-point energy, spin–orbit coupling, a Hubbard U or long-range dispersion forces. VASP gives the energies, forces and stresses, and our own optimiser moves the atoms and the cell, with the stress corrected for the finite cutoff."}, "structure": {"cell": {"a": 11.898, "b": 7.917, "c": 12.224, "beta": 108.19}, "sites": [["Na", "4a", 0, 0.0708, 0], ["Na", "4a", 0.2185, 0.2926, 0.6825], ["In", "4a", 0.0424, 0.412, 0.3168], ["In", "4a", 0.3587, 0.0522, 0.0149], ["Si", "4a", 0.2973, 0.2173, 0.2585], ["S", "4a", 0.022, 0.2783, 0.4894], ["S", "4a", 0.2201, 0.0076, 0.3176], ["S", "4a", 0.2222, 0.2387, 0.0769], ["S", "4a", 0.2572, 0.4424, 0.3377], ["S", "4a", 0.4195, 0.204, 0.632], ["S", "4a", 0.486, 0.2178, 0.307]], "relaxed_in": "PBEsol", "starting_structure": "a measured one from the Crystallography Open Database", "before_relaxation": {"space_group": "Cc", "cell": {"a": 11.983, "b": 7.786, "c": 12.126, "beta": 108.15}, "sites": [["Na", "4a", 0, 0.0696, 0], ["Na", "4a", 0.2175, 0.3169, 0.661], ["In", "4a", 0.0348, 0.4168, 0.3085], ["In", "4a", 0.3516, 0.0585, 0.0054], ["Si", "4a", 0.2909, 0.22, 0.2539], ["S", "4a", 0.0159, 0.2791, 0.4813], ["S", "4a", 0.216, 0.0031, 0.3085], ["S", "4a", 0.2194, 0.2454, 0.0715], ["S", "4a", 0.2478, 0.4441, 0.3333], ["S", "4a", 0.4147, 0.1982, 0.623], ["S", "4a", 0.4765, 0.2237, 0.3024]]}}, "values": {"volume_Å3_per_atom": 24.86, "density_g_per_cm3": 3.01, "formation_energy_eV_per_atom": -0.852, "band_gap_eV": 2.34, "least_direct_gap_eV": 2.34, "magnetic_order": "none"}, "measured": ["Measured at an unlisted temperature: a = 11.983 Å, b = 7.786 Å, c = 12.126 Å and β = 108.15° (Yohannan and Vidyasagar, Journal of Solid State Chemistry, 2016; COD 1561502). The relaxed volume is 1.8% larger. In the measured cell, the relaxed fractional coordinates put every atom within 0.27 Å of its measured place."], "notes_on_the_results": {"notes": ["Relaxed Na₂In₂SiS₆: space group Cc, 22 atoms in the primitive cell, 24.86 Å³ per atom, 3.01 g/cm³", "Neighbours: Na1 has 5 S at 2.77 to 2.95 Å [distorted NaS₅ trigonal bipyramid]. Na2 has 5 S (4 at 2.74 to 2.89 and 1 at 3.55 Å) [1 more S at 3.93 Å]. In1 and In2 have 4 S at 2.44 to 2.51 Å [InS₄ tetrahedron, angles 96 to 116°]. Si has 4 S (2 at 2.13, 1 at 2.14 and 1 at 2.15 Å) [SiS₄ tetrahedron, angles 104 to 116°]. S1 and S5 have 2 In at 2.44 to 2.46 Å (100 to 102° apart) and 2 Na at 2.74 to 2.78 Å. S2 and S3 have 1 Si at 2.13 Å, 1 In at 2.48 to 2.51 Å (Si–S–In 100 to 104°) and 1 Na at 2.84 to 2.89 Å. S4 has 1 Si at 2.15 Å, 1 In at 2.50 Å and 2 Na at 2.77 and 2.95 Å. S6 has 1 Si at 2.14 Å, 1 In at 2.51 Å (Si–S–In 105°) and 2 Na at 2.85 and 3.55 Å. The shortest In–Si distance is 3.53 Å, Na–Si 3.59 Å, In–In 3.75 Å and Na–In 3.83 Å.", "DFT ends in this structure both from the starting structure and from a learned potential's guess.", "Formation energy: −0.852 eV per atom, from bcc Na (space group Im-3m), tetragonal In (space group I4/mmm), Si (space group Fd-3m) and orthorhombic S₈ (space group Fddd).", "Magnetism: no moments survive from a start with parallel spins.", "Band gap (PBEsol): 2.34 eV, direct, at Γ."]}, "run_times": {"this_calculation": ["The learned potential PET-MAD, first guess at the structure, which DFT may not use (22 atoms): 13 s on 4 vCPUs (AMD EPYC).", "VASP, PBEsol single point, 3 runs (22 atoms): from 59 s (15 k-points, spin-polarised, light settings) to 2.2 min (48 k-points) on 32 vCPUs (AMD EPYC), summing to 4.5 min.", "The learned potential PET-OMat, finite-difference Hessian to precondition DFT's relaxation, 3 runs (22 atoms): 13 to 18 s each on 4 vCPUs (AMD EPYC), summing to 47 s.", "VASP, PBEsol relaxation, 3 runs (22 atoms): from 2.1 min (15 k-points, 3 steps) to 2.9 min (9 k-points, 4 steps) on 32 vCPUs, summing to 7.5 min.", "VASP, PBEsol single point with band energies (22 atoms, 24 k-points, bands at 69 k-points): 5.5 min on 32 vCPUs (AMD EPYC).", "Together these used 9.4 vCPU-hours."]}}